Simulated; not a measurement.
{"formula": "BaLaAuTe2Se", "space_group": "Cmcm", "property": "band gap under pressure", "method": {"name": "r²SCAN+rVV10, from cells of slightly less and more volume with the shape and atoms relaxed, at 0 K", "program": "dft", "known_error": "In our tests of r²SCAN on nine mostly stiff crystals without moments, the gap's dE/d ln V was on average 1.0 eV from the measured one and its dE/dP 7 meV per GPa, though a soft crystal's error per GPa can be many times that."}, "notes": ["The slopes leave out spin–orbit coupling, which can change them.", "The remaining notes are on the crystal's structure and ground state.", "Without spin–orbit coupling, a narrow gap in r²SCAN+rVV10 of a compound of Sb, Te, Hg or Tl can be too wide as well as too narrow.", "With spin–orbit coupling a gap in r²SCAN+rVV10 is usually too narrow, so it needn't be nearer the real one than the gap without."], "caution": "Some of these results are doubtful; see the notes after them.", "values": {"gap_slope_with_pressure_meV_per_GPa": -49.4, "gap_slope_with_log_volume_eV": 2.21, "least_direct_gap_slope_with_log_volume_eV": 0.56, "hydrostatic_bulk_modulus_GPa": 44.7}, "structure": {"cell": {"a": 4.509, "b": 14.891, "c": 11.219}, "sites": [["Ba", "4c", 0, 0.2661, 0.25], ["La", "4a", 0, 0, 0], ["Au", "4c", 0, 0.5305, 0.25], ["Te", "8f", 0, 0.3518, 0.5605], ["Se", "4c", 0, 0.9263, 0.25]], "relaxed_in": "r²SCAN+rVV10", "starting_structure": "a calculated one from the Open Quantum Materials Database"}, "ground_state": {"method": "r²SCAN+rVV10", "program": "dft", "energy_above_hull_meV_per_atom": 19, "band_gap_eV": 1.18, "band_gap_with_spin_orbit_eV": 1.06, "magnetic_order": "none"}, "notes_on_the_results": {"notes": ["With 2% less and more volume (steps of 0.02 in ln V), and the shape and atoms relaxed, the pressure changes by +0.94 and −0.85 GPa, which is a bulk modulus of 44.7 GPa. Each 1% of volume changes a by 0.32%, b by 0.40% and c by 0.29%.", "The r²SCAN+rVV10 gap changes by −45 meV when squeezed and by +43 meV when stretched, so dE/d ln V is 2.21 eV and dE/dP is −49.4 meV per GPa.", "The least direct gap changes by −13 meV when squeezed and by +9 meV when stretched, so its dE/d ln V is 0.56 eV and its dE/dP is −12.4 meV per GPa.", "Its elastic constants didn't settle whether the structure is mechanically stable, and these results are for it with its symmetry kept.", "A slope of under 1 eV in the volume is within the method's error, so even its sign is unsure."]}, "run_times": {"this_property": ["r²SCAN+rVV10 relaxation in a fixed cell, 6 runs (12 atoms, 120 k-points): from 12 s (1 step) to 32 s (5 steps) on 16 vCPUs (AMD EPYC), summing to 1.9 min.", "r²SCAN+rVV10 single point with band energies, 3 runs (12 atoms, 24 k-points, bands at 55 k-points): 11 to 12 s each on 16 vCPUs (AMD EPYC), summing to 34 s.", "Together these used 40 vCPU-minutes."]}}